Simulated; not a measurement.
{"formula": "Ti2CuGa", "space_group": "P4/mmm", "property": "magnetic ground state among collinear orders", "method": {"name": "r²SCAN", "program": "dft", "known_error": "On metals with no moment on V to Ni or in an f shell in our tests, it told rightly whether a magnet has a net moment or is an antiferromagnet in 4 of 7, gave moments to 7 of 18 that have no magnetic order, and made weak magnets' moments several times too large. Its competing phases and elements may have used any of our builds. Put on one zero, their energies agreed within 0.13 meV per atom in nine of ten, but about one magnetic run in fifty ended in another state."}, "notes": ["The moments are spins alone, and a site's is that within a sphere whose radius is about 0.4 of its atom's shortest bond.", "r²SCAN can give a metal moments that are too large, or that the real one lacks, and can choose the wrong order."], "caution": "Some of these results are doubtful; see the notes after them.", "values": {"magnetic_order": "antiferromagnetic", "kind_of_order_is_decided_in_this_method": true, "net_moment_μB_per_formula_unit": 0.0, "site_moments_μB": {"Ti": [0.68, -0.68], "Cu": [0.05, -0.05]}, "list_of_orders": [{"order": "the ground state's order (spins opposed in none of the Ti–Ti pairs at 2.81 Å, none at 3.62 Å and all at 3.92 Å)", "energy_meV_per_magnetic_atom": -4.8}, {"order": "spins opposed in none of the Ti–Ti pairs at 2.81 Å, all at 3.62 Å and all at 3.92 Å", "energy_meV_per_magnetic_atom": -3.4}, {"order": "spins opposed in none of the Ti–Ti pairs at 2.81 Å, all at 3.62 Å and none at 3.92 Å", "energy_meV_per_magnetic_atom": -2.6}, {"order": "parallel spins", "energy_meV_per_magnetic_atom": 0}]}, "structure": {"cell": {"a": 2.792, "c": 7.65}, "sites": [["Ti", "2g", 0, 0, 0.239], ["Cu", "1c", 0.5, 0.5, 0], ["Ga", "1d", 0.5, 0.5, 0.5]], "relaxed_in": "r²SCAN", "starting_structure": "a calculated one from the Alexandria database"}, "ground_state": {"method": "r²SCAN", "program": "dft", "energy_above_hull_meV_per_atom": 62}, "notes_on_the_results": {"notes": ["By their coarse meshes of k-points, the list's energies can be several meV off.", "Another structure of this formula, one from Alexandria in space group P4/mmm too but with its atoms arranged differently, lies 33 meV per atom below the crystal.", "Spins are parallel out to 3.95 Å, and opposed in all of the Ti–Ti pairs at 3.99 Å and in none at 4.60 Å. The spins form (001) layers 3.7 to 4.0 Å apart, two up and two down.", "This is the lowest state found from 13 collinear starts. The list's distances and energies, per Ti, are from rougher runs with fewer k-points, on the structure relaxed from parallel spins. With the two compared states relaxed and with the full k-points, this state lies 5.3 meV per Ti below parallel spins. The list leaves out further states, from +13.7 up."]}}